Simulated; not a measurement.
{"step": "Ir(EtCp)(cod)* → Ir(cyclo[CCH2CH2CHCHCH2CH2CH])(EtCp)* + H*", "covered_by": "(EtCp)*, 2 in the cell, or 1.2 a nm²", "abbreviations": {"EtCp": "ethylcyclopentadienyl, C7H9", "cod": "1,5-cyclooctadiene, C8H12"}, "face": "Ir(111)", "about": "Part of a network of reactions for the thermal atomic layer deposition of Ir on itself. The slab was cut from the crystal at rev-vdW-DF2's lattice (a = 3.859 Å), and is 11.1 Å thick, with its lowest 67% of atoms held. In rev-vdW-DF2's tests of this slab with Cl, CO and an adatom, a finer k-mesh than the energies' moved an energy of adsorption by up to 0.02 eV (1.0%), a wider cell (where the site was the same) by 0.05 eV (2.3%), and more held layers by 0.06 eV (2.9%), where the percentages are of those energies' mean size.", "method": "Plane-wave PAW DFT in our DFT code. rev-vdW-DF2 made the structures and vibrations, from starts that learned potentials proposed, and r²SCAN+rVV10, optB88-vdW and RPBE are single points on those structures. optB88-vdW is close kin to rev-vdW-DF2, so their agreement shows little. RPBE has no dispersion, so it binds large fragments too weakly, to the slab and to each other. A star marks what is adsorbed. Energies are electronic, with no zero-point energy unless they say so. PET-MAD ran with D3 dispersion. The slab is Ir150, with its lowest 100 atoms held, in a cell of 1.61 nm² by 30 Å, with a dipole correction. Its k-mesh is 2×2 shifted for structures and 3×3 shifted for energies, which are extrapolated from a Gaussian smearing of 0.2 eV. Each energy had a search for lower electronic states. rev-vdW-DF2's also tested for a magnet, and the other methods have spin only where it found one. In a bond or a structure the slab's atoms are marked (s) and the layer's (l), and z is from the slab's highest atom under the layer alone. Atoms count as bonded within 1.22 times the sum of their covalent radii plus 0.1 Å, and hollows of different stacking aren't told apart. Wavenumbers are with the slab held still, so by the reduced mass the stretch of a bond to one of its atoms is too low, by up to about half where that atom is much the lighter. The layer is held still too, so the stretch of a heavy atom's bond to one of its light atoms can be several times too low. The layer's copies are spectators, and whatever the equation names is added to them. Every structure has that same count, which stay whole on the slab but are arranged anew, and its energy is taken against the layer alone, as its own search arranged it, which needn't be the lowest way. What is added can squeeze the spectators into the rest of a small cell, which can cost more than on a wide face at this coverage. Only a metal atom that is added, bare or in a complex, may bond to spectators, and not if one of its ligands is their like. Any other bond to one counts as another species, and so as another step. Whether such a layer would form, or last at a process's temperature, isn't tested here. Each reactant and product is at its lowest found, in a cell of its own with the whole layer. But Ir(EtCp)(cod)* was sought by landing the free molecule, so a lower form may lie behind a barrier. A path may pass through such a form, and the values still count from the given one.", "the_layer_alone_in_rev-vdW-DF2": {"copies_by_their_bonds": {"C to 1 Ir (×5)": 2}}, "search": "The learned potential PET-MAD began 18 scans and 40 guesses with the bonds half made, tried tops in 64 further arrangements of the spectators, and refined the lowest. DFT tried 3 of its lowest paths, and a lower one may exist. Moves between sites, of the spectators too, are taken to be faster than the step.", "known_errors": ["Against 15 barriers of small molecules on Ru, Rh, Ir and NiAl, derived from measurements (three are those of functionals that match molecular beams, one of them RPBE), the mean absolute error was 0.41 eV (46% of the mean size) in rev-vdW-DF2, 0.50 (55%) in r²SCAN+rVV10, 0.35 (39%) in optB88-vdW and 0.16 (18%) in RPBE. On average rev-vdW-DF2 put the 7 from the gas 0.56 eV (77%) too low, the 5 splittings on the surface 0.29 eV (31%) too low and the 3 recombinations 0.28 eV (22%) too high. In rev-vdW-DF2, 29 differences between them of over 0.2 eV (0.87 on average) were 58% off, and 86% had the right sign. So rev-vdW-DF2 missed our pass mark (0.2 eV and 25%, with differences under 50% off and 85% right in sign). RPBE met it. Trends between faces are barely tested. No measured case had a halogen, a precursor or a large ligand, or was on Mo or a silicide.", "In all 26 whole reactions that were checked against tabulated enthalpies (of metal halides, carbonyls and RuO₄), all four methods put the way from the gaseous precursor to the film too far uphill, by a mean 1.6 to 1.9 eV a molecule (47% to 57% of the mean size). Their spread doesn't show this error, and how it's shared among the steps is unknown.", "That check is of clean faces. Among spectators only two values were checked, water's binding among O on Ru and CO's barrier to burning among O on Rh (with 0.44 of a layer, against the measured 0.5), and the mean absolute error was 0.18 eV (20% of the mean size) in rev-vdW-DF2, 0.33 (37%) in r²SCAN+rVV10, 0.18 (21%) in optB88-vdW and 0.27 (30%) in RPBE. These are too few for a pass.", "A lower arrangement may exist. A fragment that is no step's reactant has seldom had such a start.", "Of 161 random states and tops on covered faces, a search twice as long from another seed found one lower by over 0.1 eV for 29 (18%), by 1.12 eV at most, and only a higher one for 25. It found one for 1 of the 2 that had none.", "In 14 random cases with no spin in the narrower cells, VASP's r²SCAN+rVV10 gave the saddles' heights over their two ends within 0.008 eV of this program's on average (1.0% of their mean size), and 0.04 eV at worst."], "outcome": "The top is a saddle that was converged on DFT's forces, with a negative curvature along its mode. DFT relaxations from its two sides gave the structures before and after it. Those could stop at 0.05 eV/Å, so either may be a shelf and no true minimum.", "top_above_the_reactants_eV": {"covered": {"rev-vdW-DF2": 0.67, "r²SCAN+rVV10": 0.62, "optB88-vdW": 0.79, "RPBE": 1.02, "range": "0.40 eV, 52% of their mean size (0.17 eV without RPBE)"}, "clean": {"rev-vdW-DF2": 0.51, "r²SCAN+rVV10": 0.4, "optB88-vdW": 0.58, "RPBE": 1.08}}, "top_above_the_free_molecule_eV": {"covered": {"rev-vdW-DF2": -0.65, "r²SCAN+rVV10": -1.01, "optB88-vdW": -0.85, "RPBE": 1.86, "range": "2.87 eV, 263% of their mean size (0.36 eV without RPBE)", "signs": "differ, but only by RPBE's"}, "clean": {"rev-vdW-DF2": -0.83, "r²SCAN+rVV10": -1.25, "optB88-vdW": -0.88, "RPBE": 1.32}}, "rise_of_the_top_from_the_clean_face_eV": {"rev-vdW-DF2": 0.17, "r²SCAN+rVV10": 0.24, "optB88-vdW": 0.03, "RPBE": 0.54, "range": "0.51 eV, 208% of their mean size (0.21 eV without RPBE)", "signs": "too near zero to tell"}, "rates": {"about": "By transition-state theory, at kT/h over the highest in free energy of the top and the two sides, with no tunnelling, diffusion or count of equivalent paths. Where two fragments meet, a constant is per site, and is to be multiplied by both coverages. The adsorbate's atoms vibrate harmonically on a rigid slab, with imaginary modes and those under 50 cm⁻¹ raised to that, which understates the entropy of what is loosely bound. They leave out the layer's own vibrations and the entropy of its arrangements. The products apart have no energy here, so no rise to them is counted.", "°C": [200, 300, 400], "forward": {"rev-vdW-DF2_zero_point_change_to_the_top_eV": -0.17, "rev-vdW-DF2_prefactor_over_the_top_at_300_°C_per_s": "2.3e+12", "log10_rate_constant_per_s": {"rev-vdW-DF2": [6.9, 7.9, 8.7], "r²SCAN+rVV10": [7.5, 8.4, 9.1], "optB88-vdW": [5.7, 6.9, 7.8], "RPBE": [3.2, 4.9, 6.1], "range": [4.3, 3.5, 3.0], "range_without_RPBE": [1.8, 1.5, 1.3]}}, "from_the_gas": {"about": "Of an ideal gas that is trapped at every collision, and then either leaves or takes this step, on 15 sites a nm². It assumes a free way to where the path begins, which may be a ready hole in the layer, so the real chance may be orders of magnitude lower.", "collisions_per_site_and_s_at_10_Pa": [4100.0, 3700.0, 3400.0], "log10_chance_per_collision_if_the_way_in_is_free": {"rev-vdW-DF2": [0.0, 0.0, -0.1], "r²SCAN+rVV10": [0.0, 0.0, 0.0], "optB88-vdW": [0.0, 0.0, 0.0], "RPBE": [-24.0, -20.7, -18.3], "range": [24.0, 20.7, 18.3], "range_without_RPBE": [0.0, 0.0, 0.1]}}}, "in_rev-vdW-DF2": {"apart": {"Ir(EtCp)(cod)*": "no bond to the slab", "H*": "H to 3 Ir"}, "along_the_path": {"before": {"eV_against_the_top_on_the_structures_mesh": -0.61, "parting_C30–H31_Å": 1.13, "bonded": "no bond to the slab"}, "top": {"eV_against_the_top_on_the_structures_mesh": 0.0, "parting_C30–H31_Å": 1.68, "bonded": "C to 1 Ir; H to 1 Ir"}, "after": {"eV_against_the_top_on_the_structures_mesh": -0.28, "parting_C30–H31_Å": 2.52, "bonded": "C to 1 Ir; H to 3 Ir"}}, "at_the_top": {"bonds_to_the_slab_Å": {"C30–Ir(s)": [2.21], "H31–Ir(s)": [1.66]}, "own_bonds_Å": {"C2–C6": 1.53, "Ir1–C9": 2.24, "C6–C9": 1.5, "Ir1–C10": 2.21, "C9–C10": 1.45, "Ir1–C12": 2.31, "C10–C12": 1.44, "Ir1–C14": 2.31, "C12–C14": 1.42, "Ir1–C16": 2.25, "C9–C16": 1.44, "C14–C16": 1.44, "Ir1–C18": 2.13, "Ir1–C20": 2.12, "C18–C20": 1.44, "C20–C22": 1.52, "C22–C25": 1.53, "Ir1–C28": 2.1, "C25–C28": 1.53, "Ir1–C30": 2.2, "C28–C30": 1.44, "C30–C32": 1.51, "C18–C35": 1.52, "C32–C35": 1.54}, "bader_charge_e": 0.05, "bader_charges_e": {"Ir1": 0.55, "C2": 0.02, "C6": 0.08, "C9": -0.07, "C10": -0.12, "C12": -0.09, "C14": -0.11, "C16": -0.14, "C18": -0.1, "C20": -0.08, "C22": 0.06, "C25": 0.04, "C28": -0.09, "C30": -0.22, "C32": 0.04, "C35": 0.05}, "work_function_eV": {"the_layer_alone": 4.25, "with_it": 3.79}, "wavenumbers_cm-1": "826i 29 38 42 59 73 87 100 111 133 149 161 197 217 236 250 269 286 294 315 326 354 387 404 426 434 448 496 536 567 573 617 634 674 694 766 776 779 796 814 822 831 848 855 880 884 891 897 922 961 968 976 991 995 999 1026 1040 1044 1053 1056 1076 1130 1154 1163 1184 1188 1207 1211 1230 1245 1270 1272 1293 1296 1304 1319 1331 1338 1357 1358 1369 1376 1406 1423 1427 1432 1437 1448 1455 1457 1764 2562 2736 2888 2896 2896 2920 2938 2942 2945 2949 2970 2977 2987 2994 3011 3014 3042 3057 3115 3140", "to_the_nearest_spectators_Å": ["H36–H(l) 2.35", "H5–H(l) 2.40"], "structure_Å": "Ir1 0.00 0.00 3.87; C2 -2.64 2.64 3.89; H3 -3.21 3.52 4.21; H4 -1.58 2.91 3.82; H5 -2.97 2.38 2.87; C6 -2.85 1.48 4.86; H7 -3.93 1.27 4.97; H8 -2.49 1.76 5.87; C9 -2.16 0.21 4.45; C10 -1.50 -0.74 5.32; H11 -1.37 -0.63 6.39; C12 -1.12 -1.90 4.55; H13 -0.61 -2.78 4.93; C14 -1.48 -1.65 3.20; H15 -1.29 -2.29 2.34; C16 -2.10 -0.35 3.13; H17 -2.51 0.10 2.22; C18 1.83 -0.08 4.95; H19 1.82 -0.93 5.65; C20 1.07 1.08 5.34; H21 0.57 1.02 6.31; C22 1.43 2.50 4.93; H23 0.61 3.15 5.26; H24 2.34 2.84 5.47; C25 1.61 2.63 3.41; H26 1.27 3.62 3.07; H27 2.67 2.56 3.11; C28 0.79 1.55 2.69; H29 -0.02 1.98 2.05; C30 1.39 0.34 2.19; H31 0.52 -0.78 1.30; C32 2.74 -0.19 2.61; H33 2.77 -1.27 2.38; H34 3.56 0.26 1.97; C35 3.08 0.02 4.10; H36 3.81 -0.74 4.41; H37 3.58 1.00 4.25; Ir(s) 1.14 0.07 0.01; H(l) 5.98 -0.13 3.75; H(l) -5.02 3.52 2.36"}}, "notes": ["Ir(EtCp)(cod)* is bound differently on the clean face (C to 1 Ir), so the two faces' values are of unlike states.", "In RPBE the reactant lies above the free molecule at this structure, so barriers and rates from that state mean little there."], "doubts": ["The barrier to getting through the layer from the gas has no estimate here, and may be what limits this step."], "run_times": ["a search for a fragment's layers with the learned potential PET-MAD (262 atoms): 4,219 s on 16 vCPUs (AMD EPYC).", "anneals by molecular dynamics, and relaxations with a learned potential, and not DFT (182 atoms): 118 s on one shared H100.", "relaxations with a learned potential, and not DFT (182 atoms): 2 s on one shared H100.", "rev-vdW-DF2 relaxation of a slab in our DFT code, 4 runs (182 atoms): 279 to 618 s each on 16 vCPUs (AMD EPYC).", "a run of our DFT code that needed more memory, 2 runs (182 atoms): 237 to 380 s each on 16 vCPUs (AMD EPYC).", "rev-vdW-DF2 single point on a slab in our DFT code, with a search for lower electronic states, 3 runs (182 to 219 atoms): 706 to 2,657 s each on 32 vCPUs (AMD EPYC, Intel Xeon).", "a search for a fragment's poses with the learned potential PET-MAD (187 atoms): 888 s on 16 vCPUs (AMD EPYC).", "a search for a step's saddles with the learned potential PET-MAD, 2 runs (187 to 219 atoms): 1,512 to 1,685 s each on 16 vCPUs (AMD EPYC).", "a search for a fragment's poses among spectators with the learned potential PET-MAD (219 atoms): 889 s on 16 vCPUs (AMD EPYC).", "rev-vdW-DF2 search for a saddle and its ends in our DFT code, with the learned potential PET-MAD choosing the steps (219 atoms): 9,450 s on 16 vCPUs (Intel Xeon).", "r²SCAN+rVV10 single point on a slab in our DFT code, with a search for lower electronic states (182 atoms): 803 s on 16 vCPUs (AMD EPYC).", "optB88-vdW single point on a slab in our DFT code, with a search for lower electronic states (182 atoms): 929 s on 16 vCPUs (Intel Xeon).", "RPBE single point on a slab in our DFT code, with a search for lower electronic states (182 atoms): 271 s on 16 vCPUs (AMD EPYC).", "rev-vdW-DF2 single point on a slab in our DFT code, with a search for lower electronic states (182 atoms): 318 s on 16 vCPUs (Intel Xeon).", "r²SCAN+rVV10 single point on a slab in our DFT code, with a search for lower electronic states (219 atoms): 719 s on 32 vCPUs (Intel Xeon).", "optB88-vdW single point on a slab in our DFT code, with a search for lower electronic states (219 atoms): 560 s on 32 vCPUs (Intel Xeon).", "RPBE single point on a slab in our DFT code, with a search for lower electronic states (219 atoms): 221 s on 32 vCPUs (Intel Xeon).", "rev-vdW-DF2 force constants of an adsorbate by finite differences in our DFT code, 7 runs (219 atoms): 1,540 to 6,704 s each on 16 vCPUs (AMD EPYC, Intel Xeon)."]}